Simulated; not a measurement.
{"property": "how strain changes a hop's barrier", "host": "In0.5Ga0.5As ordered in (001) planes", "formula": "InGaAs2", "defect": "an interstitial Zr", "symbol": "Zr_i", "method": "Plane-wave PAW DFT, in a supercell of 256 sites with one k-point away from Γ, Gaussian smearing of 0.01 eV and no symmetry, at 0 K and without vibrations, dispersion or spin–orbit coupling. The starts are the lowest form and the highest saddle of the lowest path for long-range travel that a search with elastic bands had found in r²SCAN, without strain and with an older build. r²SCAN relaxed the atoms to 0.005 eV/Å without strain, and to 0.01 at each strain of the series. The saddle, to twice those forces, came from a minimum-mode search that tested its curvature and order once but not its ends, and was mostly followed by relaxations across that mode and our own Newton steps along it. HSE06 and PBEsol each moved the atoms again, without strain. Each method has its own lattice and elastic constants, and its cutoff's middle is 450 eV in r²SCAN, 390 eV in HSE06 and 390 eV in PBEsol. Each relaxed cell was searched for lower electronic states. A strained one starts from the unstrained structure and magnetic order, so another form may come lower under strain. Dipoles come from the stress less the perfect supercell's, averaged over the defect's own symmetry. Charged formation energies have Kumagai and Oba's correction, with r²SCAN's static permittivity and its slope in the strain. Their dipoles take the band edge's own slope, in place of the program's estimated offset. A barrier is a plain difference of energies.", "known_error": "This kind missed its check against measurements. The main methods missed five measured migration volumes, all small, by 93% of their mean size on average. Only one was in a host with a gap, germanium, where r²SCAN has the right sign but over twice the size. No saddle's anisotropy was checked. A migration volume can depend on the supercell's size, mostly in oxides and Ge. In r²SCAN a larger supercell changed 13 of 77 migration volumes by over 10% and 0.5 Å³, with a median of 19% among those. Ten of them were among the 32 in oxides, and two among the five in Ge.", "definitions": "Strain and stress are positive in tension. The conventional cell's a lies along x and its b in the plane of x and y, and tensors are listed as xx, yy, zz, yz, xz and xy. The elastic dipole is minus the formation energy's slope in the strain, with the atoms' chemical potentials fixed. The relaxation volume is that energy's slope in the pressure, where 1 Å³ is 6.24 meV/GPa. It's the crystal's change of volume at a fixed number of sites. An atom's listed neighbours are only its nearest, and may leave out bonds that are over about a tenth longer. This ordered cell's [1 0 0] is zinc blende's [1 1 0]. A charged defect's values depend on where its electrons go, and have the Fermi level tied to the valence band's top unless they name the conduction band. Where a strain splits either edge, dipoles and slopes take its mean. The barrier is the saddle's energy over the lowest form's, which needn't lie beside it, and leaves out the defect's formation. The migration dipole is the saddle's less the mean over the lowest form's orientations, and a positive migration volume means that pressure raises the barrier. Under biaxial strain the crystal is a film on the named plane with a free face, and under uniaxial stress a bar along the named direction with free sides, both by linear elasticity. Slopes are for the printed orientation under each equivalent plane or direction. The series takes at each sign the one that lowers the energy most, as if the defect could turn, and does so for the form and the saddle separately, so it gives the easiest copy of this hop, which needn't be enough for long-range travel. The barrier's slopes hold only while a strain splits the lowest form's orientations by less than kT.", "notes": ["This charge needn't be the stable one at a given Fermi level.", "Without strain, one such path runs only within one plane, or any equivalent one, and the search found none as low that spreads further."], "host_crystal": {"space_group": "P-4m2", "a_b_c_Å": {"r²SCAN": [4.153, 4.153, 5.922], "HSE06": [4.16, 4.16, 5.926], "PBEsol": [4.144, 4.144, 5.903]}, "volume_per_atom_Å3": {"r²SCAN": 25.54, "HSE06": 25.64, "PBEsol": 25.35}, "bulk_modulus_GPa": {"r²SCAN": 64, "HSE06": 64, "PBEsol": 61}, "elastic_constants_in_r²SCAN_GPa": {"C11": 118, "C12": 25, "C13": 48, "C33": 99, "C44": 46, "C66": 24}, "band_gap_eV": {"r²SCAN": 0.3, "HSE06": 0.61}, "gap_under_pressure_meV_per_GPa": {"r²SCAN": 96.0, "HSE06": 103.9}}, "lowest_form": {"charge": 2, "net_spin_μB": 0, "structure_in_r²SCAN": {"point_group_within_0.04_Å": "2", "in_words": "One Zr lies between the sites, with 4 As at 2.60 to 2.69 Å, 1 Ga at 2.66 Å, 2 Ga at 3.23 Å and 2 In at 3.27 Å. The host's other largest moves are As by 0.52 Å and As by 0.52 Å.", "nearest_atoms_Å": ["Zr 0.00 0.00 0.00", "As 1.86 0.70 1.68", "As -0.70 -1.86 -1.68", "Ga 1.88 -1.88 0.00", "As -2.32 0.23 1.36", "As -0.23 2.32 -1.36", "Ga -2.60 -1.91 -0.11", "Ga 1.92 2.60 0.11", "In -0.29 0.40 3.23", "In -0.40 0.29 -3.23"]}, "Bader_charges_and_volumes_in_r²SCAN": "Zr +1.58 e and 15.7 Å³; the perfect host's As -0.80 e and 30.9 Å³; the perfect host's Ga +0.78 e and 17.3 Å³; the perfect host's In +0.83 e and 22.9 Å³", "elastic_dipole_eV": {"r²SCAN": [16.1, 16.1, 10.7, 2.3, 2.3, 0.4], "HSE06": [15.7, 15.7, 10.2, 2.3, 2.3, 0.4]}, "relaxation_volume_Å3": {"r²SCAN": 36.1, "HSE06": 35.0}, "relaxation_volume_with_the_Fermi_level_at_the_conduction_band_Å3": {"r²SCAN": 66.9, "HSE06": 68.2}}, "saddle": {"charge": 2, "net_spin_μB": 0, "structure_in_r²SCAN": {"point_group_within_0.04_Å": "1", "in_words": "One Zr lies between the sites, with 3 As at 2.59 to 2.65 Å, 1 Ga at 2.71 Å and 1 In at 3.36 Å. One Ga lies between the sites, with 1 As at 2.51 Å, 1 Zr at 2.71 Å, 2 As at 2.77 to 2.79 Å, 1 In at 2.81 Å and 1 Ga at 2.96 Å. A site of Ga, which in the perfect crystal has 4 neighbours at a mean 2.48 Å, is empty, with 2 As at 2.45 to 2.58 Å and 2 As at 2.87 to 2.91 Å from its middle. The host's other largest moves are As by 0.43 Å, As by 0.39 Å and In by 0.32 Å.", "nearest_atoms_Å": ["Ga 0.67 1.08 -0.90", "Zr -0.87 -0.41 0.76", "As 0.21 -2.73 1.46", "As 2.41 -0.70 -1.20", "As -2.17 -0.70 -1.47", "As 0.25 1.75 1.77", "As 2.20 3.36 -1.19", "In 2.49 1.29 -3.03", "Ga 0.13 3.75 0.26", "In -1.93 1.50 3.31"]}, "Bader_charges_and_volumes_in_r²SCAN": "Zr +1.67 e and 17.5 Å³; Ga +0.28 e and 18.9 Å³", "elastic_dipole_eV": {"r²SCAN": [13.2, 11.8, 8.4, 2.3, 1.4, 0.0], "HSE06": [13.1, 11.1, 8.0, 2.5, 1.3, 0.1]}, "relaxation_volume_Å3": {"r²SCAN": 28.2, "HSE06": 27.1}, "relaxation_volume_with_the_Fermi_level_at_the_conduction_band_Å3": {"r²SCAN": 58.9, "HSE06": 60.4}}, "hop": {"largest_moves_between_its_ends": "Ga by (-0.5, 2.3, -1.1) Å and Zr by (1.6, 0.1, -1.0) Å", "barrier_eV": {"r²SCAN": 1.08, "HSE06": 1.18, "PBEsol": 0.93}, "migration_dipole_eV": {"r²SCAN": [-2.9, -4.3, -2.2, 2.3, 1.4, 0.0], "HSE06": [-2.6, -4.6, -2.1, 2.5, 1.3, 0.1], "PBEsol": [-5.0, -4.7, -3.5, 2.4, 2.1, 0.0]}, "migration_volume_Å3": {"r²SCAN": -7.9, "HSE06": -7.9, "PBEsol": -11.6}, "slopes_of_the_barrier": {"meV_per_%_of_biaxial_strain": {"(0 0 1)": {"r²SCAN": 51, "HSE06": 52, "PBEsol": 62}}, "meV_per_%_of_strain_under_uniaxial_stress": {"[1 0 0]": {"r²SCAN": 18, "HSE06": 16, "PBEsol": 30}, "[0 1 0]": {"r²SCAN": 32, "HSE06": 35, "PBEsol": 27}}}, "classical_rates_with_an_assumed_prefactor_of_1e13_per_s": {"at_400_°C": {"log10_of_hops_per_s": {"r²SCAN": 4.9, "HSE06": 4.2, "PBEsol": 6.0}, "factor_at_1_GPa_of_pressure": {"r²SCAN": 2.3, "HSE06": 2.3, "PBEsol": 3.5}, "range_of_the_methods_in_decades": 1.9}}}, "agreement_of_the_methods": "Each of the defect's volumes and slopes has 2 to 3 methods. Of the 8 that aren't close to zero, they agree on every sign, and their range is a median 11% of the largest size.", "series_in_r²SCAN": {"hydrostatic_pressure": {"volume_change_%": [-1.5, 0.0, 1.5], "pressure_GPa": [1.0, 0.0, -0.92], "lowest_form": {"mean_distance_from_Zr_to_its_4_nearest_As_Å": [2.639, 2.647, 2.654]}, "saddle": {"mean_distance_from_Zr_to_its_3_nearest_As_Å": [2.622, 2.626, 2.631]}, "barrier_eV": [1.033, 1.084, 1.128]}, "biaxial_strain_on_(0 0 1)": {"strain_%": [-2.0, -1.0, 0.0, 1.0, 2.0], "stress_GPa": [-2.09, -1.0, 0.0, 0.94, 1.8], "volume_change_per_unit_strain": 1.04, "lowest_form": {"mean_distance_from_Zr_to_its_4_nearest_As_Å": [2.636, 2.641, 2.647, 2.652, 2.658]}, "saddle": {"mean_distance_from_Zr_to_its_3_nearest_As_Å": [2.619, 2.623, 2.626, 2.63, 2.632]}, "barrier_eV": [0.956, 1.026, 1.084, 1.128, 1.158]}, "uniaxial_stress_along_[1 0 0]_unless_another_is_named": {"strain_%": [-1.0, 0.0, 1.0], "stress_GPa": [-0.98, 0.0, 0.93], "volume_change_per_unit_strain": 0.51, "lowest_form": {"mean_distance_from_Zr_to_its_4_nearest_As_Å": [2.644, 2.647, 2.649]}, "saddle": {"direction": ["[0 1 0]", null, "[1 0 0]"], "mean_distance_from_Zr_to_its_3_nearest_As_Å": [2.62, 2.626, 2.624]}, "barrier_eV": [1.059, 1.084, 1.102]}}, "run_times": ["r²SCAN relaxation and search for lower states of the perfect supercell, in the DFT code (256 atoms): 312 s on 32 vCPUs (AMD EPYC).", "r²SCAN relaxation and search for lower states, in the DFT code (257 atoms): 697 s on 32 vCPUs (AMD EPYC).", "r²SCAN relaxations and searches for lower states under strain of the perfect supercell, in the DFT code, 4 runs (256 atoms): 576 to 941 s each on 32 vCPUs (AMD EPYC).", "r²SCAN relaxations and searches for lower states under strain, in the DFT code (257 atoms): 9,554 s on 32 vCPUs (Intel Xeon).", "r²SCAN saddle search and search for lower states, in the DFT code (257 atoms): 2,182 s on 32 vCPUs (Intel Xeon).", "r²SCAN saddle searches and searches for lower states under strain, in the DFT code (257 atoms): 5,404 s on 32 vCPUs (AMD EPYC).", "HSE06 relaxation and search for lower states of the perfect supercell, in the DFT code (256 atoms): 104 s on one H200.", "HSE06 relaxation and search for lower states, in the DFT code (257 atoms): 127 s on one H100.", "HSE06 saddle search and search for lower states, in the DFT code (257 atoms): 141 s on one H100.", "PBEsol relaxation and search for lower states of the perfect supercell, in the DFT code (256 atoms): 207 s on 32 vCPUs (AMD EPYC).", "PBEsol relaxation and search for lower states, in the DFT code (257 atoms): 636 s on 32 vCPUs (Intel Xeon).", "PBEsol saddle search and search for lower states, in the DFT code (257 atoms): 2,572 s on 32 vCPUs (AMD EPYC 9755)."]}